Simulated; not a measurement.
{"formula": "CsSbCl6", "space_group": "C2/c", "property": "spin–orbit splittings at the band edges", "method": {"name": "r²SCAN with spin–orbit coupling", "program": "dft", "known_error": "In our tests on 11 semiconductors with no atom heavier than tellurium, r²SCAN's split-off energies were typically 5% under the measured ones (in Carrier and Wei, arXiv:cond-mat/0403409), while its gaps are usually too narrow, and its spin splittings have had only one test against measurement (Sakano et al., arXiv:1205.3005)."}, "notes": ["The bands, and so the gap, were made self-consistent with spin–orbit coupling, with no atom moved.", "The crystal has an inversion, which with time reversal keeps every level twofold, so no band's spins are split.", "The remaining notes are on the crystal's structure and ground state.", "The gap of a halide in r²SCAN+rVV10 is typically 25 to 35% too narrow, by our tests."], "caution": "The crystal's structure or ground state is in some doubt; see the notes after the results.", "structure": {"cell": {"a": 12.176, "b": 6.334, "c": 12.263, "beta": 101.98}, "sites": [["Cs", "4e", 0, 0.1126, 0.25], ["Sb", "4c", 0.25, 0.25, 0], ["Cl", "8f", 0.0767, 0.3857, 0.8935], ["Cl", "8f", 0.1528, 0.058, 0.5402], ["Cl", "8f", 0.2142, 0.4186, 0.1638]], "relaxed_in": "r²SCAN+rVV10", "starting_structure": "a calculated one from the Materials Project"}, "values": {"r²SCAN_gap_without_the_coupling_eV": 2.53, "r²SCAN_gap_with_the_coupling_eV": 2.52, "valence_top_at": "Γ", "conduction_bottom_at": "Γ", "valence_spin_splitting_meV": 0, "valence_spin_splitting_coefficient_α_eV_Å": 0, "conduction_spin_splitting_meV": 0, "conduction_spin_splitting_coefficient_α_eV_Å": 0}, "ground_state": {"method": "r²SCAN+rVV10", "program": "dft", "energy_above_hull_meV_per_atom": 0, "magnetic_order": "none"}, "notes_on_the_results": {"notes": ["Without the coupling, neither edge is a threefold level that lies clear of the other bands, so no split-off energy is given.", "The remaining notes are on the crystal's structure and ground state.", "Learned potentials relaxed some other structures of this formula and put them higher, and DFT didn't calculate them, so one may still be lower."]}, "run_times": {"this_property": ["r²SCAN single point (16 atoms, 24 k-points): 27 s on 4 vCPUs (Intel Xeon).", "r²SCAN single point (16 atoms, 80 k-points): 10 s on 16 vCPUs (Intel Xeon).", "r²SCAN single point with band energies (16 atoms, 24 k-points, bands at 64 k-points): 13 s on 16 vCPUs (Intel Xeon).", "r²SCAN single point with band energies (16 atoms, 24 k-points, bands at 5 k-points): 18 s on 4 vCPUs (Intel Xeon).", "r²SCAN+SOC single point with band energies (16 atoms, 24 k-points, with a search for the band edges over many further k-points): 34 s on 16 vCPUs (Intel Xeon).", "Together these used 18 vCPU-minutes."]}}